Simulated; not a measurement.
{"reaction": "ZrMe(NMe2)3 → ZrMe(NMe2)2 + NMe2", "what": "Loss of NMe2 from tris(dimethylamido)(methyl)zirconium as a radical, in the gas", "ligands": {"Me": "methyl", "NMe2": "dimethylamido"}, "about": "Each species is calculated as one uncharged molecule in vacuum, in its lowest form found, whatever its form in a real solid, liquid or vapour. Molecules are chosen to fill series, and some have never been made.", "series": ["Loss of NMe2 from MMe(NMe2)3 as a radical, in the gas", "Loss of X from ZrMeX3 as a radical, in the gas", "Loss of NMe2 from Zr(NMe2)3Z as a radical, in the gas"], "method": {"program": "The DFT code, in Gaussian basis sets, with all electrons and scalar relativity (X2C).", "structures": "Shapes, conformers and spins were searched with the learned potential OrbMol-v2. The lowest few of each spin were then relaxed in PBE0-D3(BJ), which also gave the harmonic vibrations. That used x2c-TZVPPall on C and H, and the energies' basis on other atoms.", "energies": "Single points on those structures, each with a search for lower electronic states, in x2c-TZVPPall (quadruple zeta from K on) with added diffuse functions, and with no counterpoise correction. Open shells are unrestricted, and so is a singlet where that lowers it. Each species has the spin that is lowest in ωB97M-V, which is the main method. ωB97M(2) is a double hybrid. Its second-order term can fail badly for a partly filled d shell, above all in the first row.", "CCSD(T)": "On restricted Hartree–Fock orbitals, in x2c-TZVPPall, plus MP2's change on going to x2c-QZVPPall with added diffuse functions. Hf to Hg instead have cc-pwCVTZ-PP and cc-pwCVQZ-PP, with core potentials. The valence is correlated, with any shells just under it, and the rest is frozen. It isn't extrapolated to a complete basis.", "thermal_terms": "An ideal gas at 1 bar, of rigid rotors with PBE0-D3(BJ)'s unscaled harmonic vibrations. The entropy of modes under about 100 cm⁻¹ is damped by Grimme's formula. Only one conformer counts, so entropies and free energies of floppy molecules are rough. All the methods share these terms, and the spin–orbit shift.", "charges_and_bond_orders": "Intrinsic charges and spin populations come from the DFT code's own form of intrinsic atomic orbitals, and bond orders are Wiberg–Mayer indices in similar orbitals.", "spin_orbit_coupling": "Its shift is that of self-consistent two-component PBE0, in a triple-zeta basis with spin–orbit core potentials on heavy atoms. A light degenerate radical has its first-order lowering instead, and a free F, Cl or Br atom has its hydride's shift plus that lowering (an atom's from the DFT code's built-in PBE atom)."}, "check_against_measurements": "This reaction counts as unchecked, as the check had too few cases like it. On 30 measured transition metals' bond enthalpies (nearly all to F, Cl or methyl, and none of them to Zr or Hf), ωB97M-V is off by a mean of 18 kJ/mol (4.8%), and passes the marks that were set beforehand.", "check_of_the_search": "Of 139 random reactions that were searched again, with 2.5 times the effort and other random starts, 0 of 263 species and 2 of 32 saddles came out over 4 kJ/mol lower. The largest fall in a barrier was 41 kJ/mol (13%). The reaction enthalpies moved by a mean of 0.1 kJ/mol (0.04%). That leaves out 1 whose repeat hadn't ended.", "products_less_reactants": {"enthalpy_at_298_K_kJ_per_mol": {"ωB97M-V": 380.0, "PBE0-D3(BJ)": 361.6, "r²SCAN-D4": 350.9, "ωB97M(2)": 384.5, "CCSD(T)": 385.4}, "agreement": "The 5 values agree on its sign. They span 34 kJ/mol, or 9% of ωB97M-V's.", "its_parts_kJ_per_mol": {"ωB97M-V electronic energy": 390.4, "spin–orbit shift": -0.1, "PBE0-D3(BJ) zero-point energy": -12.4, "heating to 298 K": 2.1}, "PBE0-D3(BJ)_entropy_at_298_K_J_per_mol_K": 196, "ωB97M-V_Gibbs_energy_at_1_bar_kJ_per_mol": {"298 K": 322, "500 K": 282, "700 K": 242}, "D3(BJ)_dispersion's_part_of_PBE0's_value_kJ_per_mol": 20.2}, "the_broken_bond_in_PBE0-D3(BJ)": {"ligand": "NMe2", "distances_Å": {"Zr–N": 2.035}, "bond_order": 1.0, "relaxed_force_constant_N_per_m": 289, "ligand's_intrinsic_charge_e": -0.31, "ligand's_Bader_charge_e": -0.58, "electronic_energy_to_part_the_unrelaxed_fragments_kJ_per_mol": 402, "their_relaxation_afterwards_kJ_per_mol": {"the rest": -28, "the ligand": -2}}, "ceilings_on_the_rate": {"method": "A rough ceiling, as no path was searched: the equilibrium constant, times the rate at which the two products would rejoin if every collision of hard spheres 5 Å across did so, and at most kT/h. A barrier to rejoining, a change of spin or the need to line up makes the real rate lower, perhaps by powers of ten. It's the forward rate alone, in the high-pressure limit, so a small molecule at a reactor's pressure can be far slower, and a surface far faster. The rates aren't checked against measurements, and an error of 10 kJ/mol changes one 8-fold at 300 °C. The methods share their entropies, whose error can be tenfold too, and isn't in the spread.", "200 °C": {"log10_of_the_rate_per_s": {"ωB97M-V": -21.9, "PBE0-D3(BJ)": -19.8, "r²SCAN-D4": -18.7, "ωB97M(2)": -22.4, "CCSD(T)": -22.5}, "spread_across_methods_in_powers_of_ten": 3.8, "in_ωB97M-V": {"set_by": "the products' parting", "ΔH_kJ_per_mol": 378, "log10_of_the_prefactor_of_exp(−ΔH/RT)_per_s": 19.9}}, "300 °C": {"log10_of_the_rate_per_s": {"ωB97M-V": -14.6, "PBE0-D3(BJ)": -12.9, "r²SCAN-D4": -11.9, "ωB97M(2)": -15.0, "CCSD(T)": -15.1}, "spread_across_methods_in_powers_of_ten": 3.1, "in_ωB97M-V": {"set_by": "the products' parting", "ΔH_kJ_per_mol": 377, "log10_of_the_prefactor_of_exp(−ΔH/RT)_per_s": 19.8}}, "400 °C": {"log10_of_the_rate_per_s": {"ωB97M-V": -9.5, "PBE0-D3(BJ)": -8.0, "r²SCAN-D4": -7.2, "ωB97M(2)": -9.8, "CCSD(T)": -9.9}, "spread_across_methods_in_powers_of_ten": 2.7, "in_ωB97M-V": {"set_by": "the products' parting", "ΔH_kJ_per_mol": 376, "log10_of_the_prefactor_of_exp(−ΔH/RT)_per_s": 19.7}}}, "species": [{"species": "ZrMe(NMe2)3", "name": "tris(dimethylamido)(methyl)zirconium", "formula": "C7H21N3Zr", "spin": "singlet", "starts_relaxed": {"by the learned potential": 32, "by DFT, until clearly higher": 1}, "in_PBE0-D3(BJ)": {"bonds_to_the_centre": [{"ligand": "Me", "count": 1, "distances_Å": {"Zr–C": 2.263}, "bond_order": 0.79, "relaxed_force_constant_N_per_m": 165, "ligand's_intrinsic_charge_e": -0.45}, {"ligand": "NMe2", "count": 3, "distances_Å": {"Zr–N": 2.035}, "bond_order": 1.0, "relaxed_force_constant_N_per_m": 289, "ligand's_intrinsic_charge_e": -0.31}], "angles_degrees": {"C–Zr–N": [106], "N–Zr–N": [112, 113]}, "centre's_charge_e": {"intrinsic": 1.37, "Bader": 2.33}, "dipole_moment_D": 1.52, "highest_filled_level_eV": -6.0, "orbital_gap_eV": 5.67, "zero_point_energy_kJ_per_mol": 729.2, "entropy_at_298_K_J_per_mol_K": 570, "strongest_harmonic_infrared_bands_[cm⁻¹,km/mol]": [[559, 170], [979, 376], [1292, 167], [2968, 617], [3005, 269]], "atoms_Å": "Zr 0.000 0.000 0.000; C -1.234 -1.540 1.107; H -2.036 -1.951 0.482; H -0.623 -2.387 1.442; H -1.709 -1.115 1.999; C -0.530 -1.233 -2.599; N 0.577 -0.876 -1.744; C 1.849 -1.272 -2.282; H -0.469 -0.742 -3.581; H -1.486 -0.933 -2.149; H -0.588 -2.317 -2.770; H 2.657 -0.989 -1.605; H 2.047 -0.792 -3.251; H 1.907 -2.359 -2.442; C 2.436 -0.687 1.463; N 1.576 0.443 1.208; C 1.989 1.629 1.906; H 2.083 -1.579 0.928; H 2.468 -0.951 2.530; H 3.469 -0.503 1.133; H 2.002 1.480 2.996; H 1.312 2.458 1.690; H 3.001 1.942 1.611; C -1.777 2.215 -1.472; N -1.221 1.600 -0.299; C -1.670 2.217 0.926; H -1.414 1.718 -2.374; H -1.500 3.276 -1.545; H -2.875 2.166 -1.478; H -2.762 2.166 1.038; H -1.239 1.713 1.801; H -1.378 3.275 0.988"}}, {"species": "ZrMe(NMe2)2", "name": "bis(dimethylamido)(methyl)zirconium", "formula": "C5H15N2Zr", "spin": "doublet", "⟨S²⟩_in_ωB97M-V": 0.752, "starts_relaxed": {"by the learned potential": 32, "by DFT, until clearly higher": 1}, "in_PBE0-D3(BJ)": {"bonds_to_the_centre": [{"ligand": "Me", "count": 1, "distances_Å": {"Zr–C": 2.245}, "bond_order": 0.85, "relaxed_force_constant_N_per_m": 166, "ligand's_intrinsic_charge_e": -0.43}, {"ligand": "NMe2", "count": 2, "distances_Å": {"Zr–N": 2.024}, "bond_order": 1.06, "relaxed_force_constant_N_per_m": 299, "ligand's_intrinsic_charge_e": -0.29}], "angles_degrees": {"C–Zr–N": [117, 120], "N–Zr–N": [123]}, "centre's_charge_e": {"intrinsic": 1.01, "Bader": 1.79}, "centre's_intrinsic_spin_population": 1.06, "dipole_moment_D": 1.35, "highest_filled_level_eV": -4.12, "orbital_gap_eV": 3.11, "zero_point_energy_kJ_per_mol": 514.1, "entropy_at_298_K_J_per_mol_K": 486, "strongest_harmonic_infrared_bands_[cm⁻¹,km/mol]": [[566, 94], [979, 217], [1291, 91], [2976, 427], [3017, 134]], "atoms_Å": "Zr 0.000 0.000 0.000; C -1.712 -0.090 1.450; H -1.726 -1.066 1.953; H -2.662 0.002 0.905; H -1.710 0.678 2.229; C 1.252 2.442 1.216; N 1.386 1.466 0.161; C 2.544 1.696 -0.660; H 2.118 2.433 1.892; H 1.149 3.461 0.818; H 0.364 2.240 1.825; H 2.619 0.943 -1.449; H 2.509 2.680 -1.147; H 3.473 1.651 -0.074; C -0.981 -2.407 -1.418; N 0.080 -1.428 -1.430; C 1.026 -1.650 -2.489; H -1.686 -2.210 -0.602; H -1.558 -2.395 -2.353; H -0.596 -3.426 -1.275; H 0.548 -1.601 -3.477; H 1.817 -0.896 -2.469; H 1.508 -2.635 -2.405"}}, {"species": "NMe2", "name": "dimethylaminyl radical", "formula": "C2H6N", "smiles": "C[N]C", "spin": "doublet", "⟨S²⟩_in_ωB97M-V": 0.754}], "run_times": ["search over shapes, conformers and spins, with the learned potential OrbMol-v2, 3 runs (9 to 32 atoms): 11 to 330 s each on 4 vCPUs (AMD EPYC).", "PBE0-D3(BJ) relaxations and vibrations, in the DFT code (32 atoms): 232 s on 16 vCPUs (AMD EPYC).", "single points in four functionals, with PBE0's charges and bond orders, in the DFT code (32 atoms): 123 s on 16 vCPUs (AMD EPYC).", "PBE0-D3(BJ) relaxations and vibrations, in the DFT code (23 atoms): 579 s on 8 vCPUs (AMD EPYC).", "single points in four functionals, with PBE0's charges and bond orders, in the DFT code (23 atoms): 362 s on 8 vCPUs (AMD EPYC).", "PBE0-D3(BJ) relaxations and vibrations, in the DFT code (9 atoms): 16 s on 4 vCPUs (AMD EPYC).", "single points in four functionals, with PBE0's charges and bond orders, in the DFT code (9 atoms): 31 s on 4 vCPUs (AMD EPYC).", "PBE0 single points without and with spin–orbit coupling, in the DFT code, 2 runs (23 to 32 atoms): 38 to 191 s each on 8 vCPUs (AMD EPYC).", "CCSD(T) in a triple-zeta basis, and MP2 in a quadruple-zeta one, in the DFT code, 2 runs (23 to 32 atoms): 66 to 71 s each on one H200.", "PBE0 single points without and with spin–orbit coupling, in the DFT code (9 atoms): 23 s on 4 vCPUs (AMD EPYC).", "CCSD(T) in a triple-zeta basis, and MP2 in a quadruple-zeta one, in the DFT code (9 atoms): 28 s on 8 vCPUs (AMD EPYC).", "PBE0-D3(BJ) single points of the two unrelaxed fragments, in the DFT code (23 atoms): 24 s on 8 vCPUs (AMD EPYC)."]}